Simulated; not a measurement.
{"formula": "Nd2(HPO3)3·H2O", "space_group": "P2_1/c", "property": "refractive index and optical absorption", "method": {"name": "r²SCAN by independent particles, moved to HSE06's gap, without excitons, local fields, phonons or spin–orbit coupling", "program": "our DFT code", "known_error": "We have no test with 4f electrons held in the core, and in our tests on 54 other crystals with direct gaps over 1.2 eV, it missed the refractive index measured below the gap by 3% on average."}, "notes": ["The 4f electrons of Nd are held in the core, so every transition from or to them is missing, and the real crystal can absorb light below these onsets.", "The onsets share the error of HSE06's gap. In our tests on 19 crystals other than halides to which it gave over 6 eV, HSE06 missed the measured gap, mostly an edge of absorption, by 0.65 eV on average, and was usually too narrow.", "Coordinates of k are in the reciprocal axes of the conventional cell.", "The remaining notes are on the crystal's structure and ground state.", "Nd is calculated as trivalent, with its 4f electrons held in the core, so their moment and levels are left out. Its PAW file is pslibrary's, regenerated with an added f projector that was set by agreement with VASP.", "The gap in r²SCAN is usually too narrow, but the 4f levels that are left out, above all Pr's and Tb's, can really lie inside a wide gap, and make the real one narrower still."], "values": {"refractive_index_at_long_wavelengths": 1.67, "electronic_permittivity": 2.79, "refractive_index_at_589_nm": 1.69, "refractive_index_at_589_nm_by_polarisation": {"along b": 1.67, "at 4° from c": 1.68, "nearly perpendicular to the bc plane": 1.71}, "birefringence_at_long_wavelengths": 0.04, "birefringence_at_589_nm": 0.042, "abbe_number": 64, "onset_of_direct_absorption_at_1_per_μm_eV": 7.53, "onset_above_band_gap_eV": 0.05, "onset_of_direct_absorption_at_10_per_μm_eV": 7.96, "direct_absorption_at_589_nm_per_μm": 0, "efficiency_of_an_ideal_solar_cell_0.5_μm_thick_by_direct_absorption_percent": 0.0}, "structure": {"cell": {"a": 9.567, "b": 8.002, "c": 13.512, "beta": 113.47}, "sites": [["Nd", "4e", 0.0906, 0.212, 0.4623], ["Nd", "4e", 0.3162, 0.0799, 0.2675], ["H", "4e", 0.1461, 0.7441, 0.3335], ["H", "4e", 0.2787, 0.0726, 0.8307], ["H", "4e", 0.3055, 0.7291, 0.5207], ["H", "4e", 0.3614, 0.0319, 0.7517], ["H", "4e", 0.4981, 0.1079, 0.0208], ["P", "4e", 0.045, 0.6154, 0.3288], ["P", "4e", 0.2681, 0.6956, 0.1003], ["P", "4e", 0.4448, 0.2498, 0.0547], ["O", "4e", 0.0573, 0.17, 0.1142], ["O", "4e", 0.0614, 0.0876, 0.2903], ["O", "4e", 0.1395, 0.0381, 0.8805], ["O", "4e", 0.1438, 0.5634, 0.045], ["O", "4e", 0.1919, 0.6707, 0.6437], ["O", "4e", 0.3352, 0.1898, 0.1058], ["O", "4e", 0.3456, 0.118, 0.7979], ["O", "4e", 0.3424, 0.1543, 0.4528], ["O", "4e", 0.4129, 0.6184, 0.1815], ["O", "4e", 0.4171, 0.6584, 0.8696]], "relaxed_in": "r²SCAN", "starting_structure": "a measured one from the Crystallography Open Database"}, "ground_state": {"method": "r²SCAN", "program": "our DFT code", "energy_above_hull_meV_per_atom": 27, "magnetic_order_without_4f_moments": "none"}, "notes_on_the_results": {"notes": ["Every transition is moved up by 1.20 eV, which makes the least direct gap 7.50 eV, as in HSE06. That is also its band gap, to within 0.02 eV.", "The transition across r²SCAN's least direct gap, at the zone-boundary point k = (0.5, 0, 0), is forbidden or nearly so: its Kane energy 2|p|²/m is under 0.01 eV. The first transition at that point whose mean Kane energy is 1 eV or more lies 0.82 eV higher.", "Some polarisation reaches 1 per μm at 7.52 eV, and at 7.65 eV all of them do, a spread of 0.13 eV. The first polarisation lies along b and the last at 9° from c, 90° apart.", "Up to 15 eV, the mean ε₂, smoothed by 0.1 eV, has a peak of 4.1 at 10.1 eV."]}, "run_times": {"this_property": ["Our DFT code, HSE06 single point with band energies (80 atoms, 9 k-points, bands at 8 k-points): 13 min on 32 vCPUs (AMD EPYC).", "Our DFT code, r²SCAN single point with independent-particle optics (80 atoms, 18 k-points, 472 bands, k·p interpolation between the k-points): 92 s on 16 vCPUs (AMD EPYC).", "Our DFT code, r²SCAN single point with independent-particle optics (80 atoms, 18 k-points, 1 k-point for the optics, 190 empty bands): 37 s on 16 vCPUs (AMD EPYC).", "Together these used 7.5 vCPU-hours."]}}